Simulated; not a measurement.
{"formula": "Ba3CdTa2O9", "space_group": "P-3m1", "property": "point defect", "of": {"defect": "Ho on Cd's site"}, "method": {"name": "HSE06 supercell at one k-point, with the atoms held where r²SCAN left them after a search in PBEsol, and corrected for its size, with the 4f electrons of Ho held in the core, as many as Ho³⁺ has", "program": "VASP 6.6.1, with our DFT code for the band gap and the permittivities, and pydefect 0.10.1 for the correction", "known_error": "This sort of defect wasn't checked systematically, but donors' levels deeper than 0.1 eV were 0.3 eV from measured ones on average, and anion vacancies' 0.5 eV; any level at which the 4f shell of Ho gains or loses an electron is missing, and so is any charge that needs one."}, "notes": ["Charges from +1 to −1 were calculated, in a supercell of 90 atoms whose images lie 10.2 Å apart. There, at one mean-value k-point, away from Γ, VASP relaxed nine defect structures with PBEsol, and then, with r²SCAN, the best at each charge that the defect held. A relaxation stops, often at its first step in the second functional, once it is predicted to gain under 4 meV more in the first or 8 meV in the second, and that gain is counted. One that runs out of steps may have up to 50 meV left. The size correction (after Kumagai and Oba) uses a static permittivity of 32 to 52 by axis.", "Only the nearest neighbours are listed, so longer bonds may be left out.", "In such a compound of Ta, HSE06's gap may be too wide as well as too narrow, and the levels' depths err with it.", "The remaining notes are on the crystal's structure and ground state.", "In a wide-gap oxide of Ti, V, Nb, Ta, Mo or W, the gap in r²SCAN is typically 0 to 15% below the measured edge of absorption, by our tests.", "With spin–orbit coupling a gap in r²SCAN is usually too narrow, so it needn't be nearer the real one than the gap without."], "caution": "Some of these results are doubtful; see the notes after them.", "structure": {"cell": {"a": 5.885, "c": 7.273}, "sites": [["Ba", "1a", 0, 0, 0], ["Ba", "2d", "1/3", "2/3", 0.3369], ["Cd", "1b", 0, 0, 0.5], ["Ta", "2d", "1/3", "2/3", 0.832], ["O", "3e", 0.5, 0, 0], ["O", "6i", 0.1767, 0.8233, 0.6864]], "relaxed_in": "r²SCAN", "starting_structure": "a calculated one from the Materials Project"}, "values": {"host_band_gap_eV": 5.09, "stable_charges": [1, 0], "further_charges_may_be_stable": true, "transition_levels": [{"charges": "+1/0", "above_valence_band_eV": null, "below_conduction_band_eV": null}]}, "ground_state": {"method": "r²SCAN", "program": "our DFT code", "energy_above_hull_meV_per_atom": 0, "magnetic_order": "none"}, "notes_on_the_results": {"notes": ["VASP then ran HSE06 on two of the defect's structures and on the perfect cell, with the atoms held. Those are the states that were stable in r²SCAN or might become so, and the hybrid hasn't tested any other charge. The valence-band top is the perfect cell's highest level, moved by r²SCAN's step from its k-point to the true top, and the gap of 5.1 eV is HSE06's by our DFT code. These values leave out spin–orbit coupling, which narrows the ground state's gap by 0.14 eV.", "As the Fermi level rises through the gap, the defect's charge goes from +1 to 0. (+1/0) isn't settled: at a charge of 0, the study in r²SCAN, with self-interaction taken out, traps its electron, and the hybrid binds it less than that study does, and by under 0.6 eV if at all, on a structure from that study. It isn't known whether the defect can turn negative.", "Counting from the valence-band top, the study from r²SCAN's energies, in the same gap, has (+1/0) at 4.73 eV. That study's energy at a charge of 0 isn't plain r²SCAN's, whose self-interaction tends to spread a carrier. The trapped electron's energy is taken from its orbital, as calculated in the same structure without that carrier. Not all of that study's levels are settled.", "At a charge of +1, it has 6 O at 2.21 Å, where Cd had 6 O at 2.25 Å.", "With self-interaction taken out, the study in r²SCAN traps an electron 0.37 eV from the conduction-band bottom, at a charge of 0. Methods can differ by half an eV or more on such a carrier, even on one structure.", "The 4f electrons of Ho are held in the core, so any band edge, level or trapping that they would bring is left out. At a charge of −1 the extra electrons spread widely from each of the search's usual starting structures that settled in PBEsol, whose conduction band lies too low. So three distorted starting structures were relaxed again at a k-point where that band lies 0.16 eV higher. None gave a settled structure with those electrons localised in the gap. A DX centre isn't ruled out.", "These further numbers aren't settled. A state at a charge of 0 isn't counted, since a carrier is bound less than in r²SCAN with its self-interaction taken out. If it is counted, then by HSE06's own states, at +1 and 0, (+1/0) lies 0.15 eV below the conduction-band bottom. The energy of so spread an electron depends on the cell. At its one k-point, the perfect crystal's lowest empty level lies 0.10 eV above the conduction-band bottom, and the electron gains up to 0.10 eV by exchange with itself.", "No starting structure put a second electron into the first one's distortion, so a state with two may lie lower than any here, which would deepen its level or add one."]}, "run_times": {"this_property": ["Our DFT code, r²SCAN single point (15 atoms, 4×4×4 k-mesh): 4 s on 4 vCPUs (AMD EPYC 9R45).", "Our DFT code, HSE06 single point with band energies (15 atoms, 36 k-points, bands at 3 k-points): 76 s on 16 vCPUs (Intel Xeon).", "Our DFT code, r²SCAN single point with band energies (15 atoms, 100 k-points, bands at 4 k-points): 16 s on 4 vCPUs (Intel Xeon).", "Our DFT code, r²SCAN DFPT Γ-point phonons, permittivity and Born charges with their ground state (15 atoms, 4×4×4 k-mesh, further k-points of its own for the field's response): 34 s on 16 vCPUs (AMD EPYC).", "pydefect, finite-size charge corrections, 15 runs: 1 to 3 s each on 4 vCPUs, summing to 34 s.", "Its runs, timed or not, include those on the perfect crystal, and the semilocal search for the defect's structures."]}}